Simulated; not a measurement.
{"formula": "MnAl12", "space_group": "Im-3", "property": "a calculation that gave no result", "of": {"calculation": "quasi-harmonic phonons", "settings": {"functional": "r2SCAN", "axes": false}}, "method": {"name": "quasi-harmonic phonons, for the crystal as relaxed in r²SCAN", "program": "dft"}, "notes": ["The remaining notes are on the crystal's structure and ground state.", "r²SCAN can give a metal moments that are too large, or that the real one lacks, and can choose the wrong order."], "structure": {"cell": {"a": 7.457}, "sites": [["Mn", "2a", 0, 0, 0], ["Al", "24g", 0, 0.1868, 0.3042]], "relaxed_in": "r²SCAN", "starting_structure": "a calculated one from the Materials Project"}, "ground_state": {"method": "r²SCAN", "program": "dft", "energy_above_hull_meV_per_atom": 3, "magnetic_order": "antiferromagnetic"}, "notes_on_the_results": {"notes": ["The expansion isn't settled, since the moments weren't the same in all its runs, which differ slightly in the cell, the atoms or the smearing."]}, "run_times": {"this_calculation": ["The learned potential PET-OMat, relaxation, and quasi-harmonic phonons in supercells (13-atom unit cell): 79 s on 4 vCPUs (AMD EPYC).", "r²SCAN single point, 7 runs (26 atoms, 5×5×5 k-mesh, spin-polarised): 9 to 20 s each on 16 vCPUs (AMD EPYC), summing to 1.9 min.", "Together these used 36 vCPU-minutes."]}}